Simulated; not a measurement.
{"formula": "Tl3V2Cl9", "space_group": "Cm", "property": "electric field gradients and quadrupole couplings", "method": {"name": "r²SCAN+U+rVV10 (U = 1 eV on V)", "program": "dft", "known_error": "In our tests on 74 crystals, none a known magnet or with a U, 83 quadrupole couplings lay typically 10% from the measured ones, but small ones can be far off, and in four salts with nearly degenerate d orbitals Fe's Mössbauer splittings were mostly 1.6 to 3 times too large."}, "notes": ["The gradients are for atoms at rest. Vzz is the tensor's principal value of largest size. A coupling is the size of eQVzz/h, for the isotope's tabulated quadrupole moment Q (Stone, IAEA, INDC(NDS)-0833, 2021). A site's number counts its element's sites in the structure's order.", "Spin–orbit coupling is left out, which can move the gradients at and beside Tl. In our tests it moved some heavy elements' by next to nothing, and Bi's in Bi₂Se₃ by over half.", "The gradients are those of the magnetic state, whose order, uneven filling of the orbitals or slight distortion can give a site a gradient or an asymmetry that the structure's symmetry forbids. Where it makes a site's atoms differ, the largest is given. An NQR line leaves out the hyperfine field of that order, which would split it.", "The remaining notes are on the crystal's structure and ground state.", "In our tests on five chlorides and bromides, the gap in r²SCAN with a U was up to 1.5 eV too narrow.", "r²SCAN+U+rVV10 can choose the wrong magnetic order, or give one to a crystal that really has none.", "With a U, an order of the d orbitals can distort a crystal far more than it really does."], "caution": "Some of these results are doubtful; see the notes after them.", "values": {"sites": {"Tl1": {"Vzz_1e21_V_per_m2": -1.24, "asymmetry": 0.67}, "Tl2": {"Vzz_1e21_V_per_m2": 1.54, "asymmetry": 0.24}, "Tl3": {"Vzz_1e21_V_per_m2": -1.66, "asymmetry": 0.31}, "Tl4": {"Vzz_1e21_V_per_m2": -1.13, "asymmetry": 0.29}, "Tl5": {"Vzz_1e21_V_per_m2": -1.17, "asymmetry": 0.47}, "Tl6": {"Vzz_1e21_V_per_m2": 1.75, "asymmetry": 0.87}, "V1": {"Vzz_1e21_V_per_m2": 7.03, "asymmetry": 0.28, "isotope": "51V", "quadrupole_coupling_size_MHz": 8.84, "highest_NQR_line_MHz": 1.88}, "V2": {"Vzz_1e21_V_per_m2": 7.35, "asymmetry": 0.26, "isotope": "51V", "quadrupole_coupling_size_MHz": 9.24, "highest_NQR_line_MHz": 1.97}, "V3": {"Vzz_1e21_V_per_m2": 7.46, "asymmetry": 0.2, "isotope": "51V", "quadrupole_coupling_size_MHz": 9.38, "highest_NQR_line_MHz": 2.0}, "V4": {"Vzz_1e21_V_per_m2": 7.45, "asymmetry": 0.2, "isotope": "51V", "quadrupole_coupling_size_MHz": 9.36, "highest_NQR_line_MHz": 2.0}, "Cl1": {"Vzz_1e21_V_per_m2": 6.85, "asymmetry": 0.59, "Vzz_axis": "towards a neighbouring V", "isotope": "35Cl", "quadrupole_coupling_size_MHz": 13.5, "highest_NQR_line_MHz": 7.15}, "Cl2": {"Vzz_1e21_V_per_m2": 6.87, "asymmetry": 0.58, "Vzz_axis": "towards a neighbouring V", "isotope": "35Cl", "quadrupole_coupling_size_MHz": 13.6, "highest_NQR_line_MHz": 7.16}, "Cl3": {"Vzz_1e21_V_per_m2": 6.87, "asymmetry": 0.64, "Vzz_axis": "towards a neighbouring V", "isotope": "35Cl", "quadrupole_coupling_size_MHz": 13.6, "highest_NQR_line_MHz": 7.23}, "Cl4": {"Vzz_1e21_V_per_m2": 6.79, "asymmetry": 0.6, "Vzz_axis": "towards a neighbouring V", "isotope": "35Cl", "quadrupole_coupling_size_MHz": 13.4, "highest_NQR_line_MHz": 7.11}, "Cl5": {"Vzz_1e21_V_per_m2": -8.02, "asymmetry": 0.4, "Vzz_axis": "along b", "isotope": "35Cl", "quadrupole_coupling_size_MHz": 15.8, "highest_NQR_line_MHz": 8.12}, "Cl6": {"Vzz_1e21_V_per_m2": -7.84, "asymmetry": 0.4, "Vzz_axis": "along b", "isotope": "35Cl", "quadrupole_coupling_size_MHz": 15.5, "highest_NQR_line_MHz": 7.95}, "Cl7": {"Vzz_1e21_V_per_m2": -5.86, "asymmetry": 0.32, "Vzz_axis": "at 90° to its shortest bond (to V)", "isotope": "35Cl", "quadrupole_coupling_size_MHz": 11.6, "highest_NQR_line_MHz": 5.89}, "Cl8": {"Vzz_1e21_V_per_m2": -6.81, "asymmetry": 0.37, "Vzz_axis": "at 89° to its shortest bond (to V)", "isotope": "35Cl", "quadrupole_coupling_size_MHz": 13.4, "highest_NQR_line_MHz": 6.88}, "Cl9": {"Vzz_1e21_V_per_m2": 6.85, "asymmetry": 0.55, "Vzz_axis": "towards a neighbouring V", "isotope": "35Cl", "quadrupole_coupling_size_MHz": 13.5, "highest_NQR_line_MHz": 7.1}, "Cl10": {"Vzz_1e21_V_per_m2": 6.67, "asymmetry": 0.33, "Vzz_axis": "towards a neighbouring V", "isotope": "35Cl", "quadrupole_coupling_size_MHz": 13.2, "highest_NQR_line_MHz": 6.7}, "Cl11": {"Vzz_1e21_V_per_m2": 6.8, "asymmetry": 0.36, "Vzz_axis": "towards a neighbouring V", "isotope": "35Cl", "quadrupole_coupling_size_MHz": 13.4, "highest_NQR_line_MHz": 6.87}, "Cl12": {"Vzz_1e21_V_per_m2": 6.79, "asymmetry": 0.37, "Vzz_axis": "towards a neighbouring V", "isotope": "35Cl", "quadrupole_coupling_size_MHz": 13.4, "highest_NQR_line_MHz": 6.85}}}, "structure": {"cell": {"a": 11.916, "b": 6.862, "c": 17.297, "beta": 90.09}, "sites": [["Tl", "2a", 0, 0, 0], ["Tl", "2a", 0.0006, 0, 0.6321], ["Tl", "2a", 0.3298, 0, 0.3159], ["Tl", "2a", 0.3355, 0, 0.8201], ["Tl", "2a", 0.6655, 0, 0.1317], ["Tl", "2a", 0.6677, 0, 0.4998], ["V", "2a", 0.6673, 0, 0.7228], ["V", "2a", 0.6686, 0, 0.9064], ["V", "2a", 0.9971, 0, 0.2251], ["V", "2a", 0.9981, 0, 0.4065], ["Cl", "2a", 0.162, 0, 0.1539], ["Cl", "2a", 0.1637, 0, 0.4771], ["Cl", "2a", 0.5025, 0, 0.6538], ["Cl", "2a", 0.5039, 0, 0.9783], ["Cl", "2a", 0.8266, 0, 0.8152], ["Cl", "2a", 0.8385, 0, 0.316], ["Cl", "4b", 0.0763, 0.241, 0.3157], ["Cl", "4b", 0.0895, 0.2607, 0.8161], ["Cl", "4b", 0.2486, 0.2542, 0.6518], ["Cl", "4b", 0.2486, 0.2552, 0.9797], ["Cl", "4b", 0.4173, 0.2553, 0.152], ["Cl", "4b", 0.4189, 0.2552, 0.4797]], "relaxed_in": "r²SCAN+U+rVV10 (U = 1 eV on V)", "starting_structure": "a guess, made by putting other elements into another crystal's structure, and relaxing or resizing it with learned potentials"}, "ground_state": {"method": "r²SCAN+U+rVV10", "program": "dft", "energy_above_hull_meV_per_atom": 0, "magnetic_order": "ferrimagnetic", "kind_of_order_is_decided_in_this_method": false}, "notes_on_the_results": {"notes": ["By Löwdin's projections, Cl3's p orbital along the axis of Vzz holds 1.72 electrons, and the two across it 1.85 each on average; Cl5's p orbital along the axis of Vzz holds 1.89 electrons, and the two across it 1.78 each on average; Cl6's p orbital along the axis of Vzz holds 1.89 electrons, and the two across it 1.78 each on average. These counts move charge from anions to cations, so they compare only between sites with like neighbours, and to about 0.03 electron. In our tests an imbalance of under 0.2 electron followed the gradient poorly.", "We haven't compared a gradient at Tl1, Tl2, Tl3, Tl4, Tl5 and Tl6 with measurement, so the known error doesn't cover it.", "Where the asymmetry is near 1, Vzz's sign and axis say little.", "The remaining notes are on the crystal's structure and ground state.", "The crystal's structure is within 0.1 Å of space group Cmcm.", "The crystal's relaxation began in space group P6_3/mmc with 28 atoms in the primitive cell, and didn't keep that symmetry.", "The magnetic order is undecided, since the lowest states are too close to rank with confidence.", "The gap depends on the order: in r²SCAN+U+rVV10 and on the same k-points, another state, with opposed spins and no net moment, has a gap that is 0.17 eV wider.", "The electrons with a U may settle in several states, and this is the lowest that a search found in this cell."]}, "run_times": {"this_property": ["r²SCAN+U+rVV10 single point with electric field gradients (28 atoms, 64 k-points, spin-polarised): 3.5 min on 16 vCPUs (Intel Xeon).", "r²SCAN+U+rVV10 single point (28 atoms, 64 k-points, spin-polarised): 15 min on 16 vCPUs (Intel Xeon).", "Together these used 4.9 vCPU-hours."]}}